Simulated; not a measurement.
{"formula": "HgCl", "space_group": "I4/mmm", "property": "the optical frequencies, with the atoms that move in each", "method": {"name": "lattice dynamics at Γ, starting from the crystal as relaxed in HSEsol", "program": "our DFT code", "run_in": "HSEsol", "as_run": ["Our DFT code calculated the vibrations at Γ by perturbation theory in HSEsol, for the relaxed crystal."], "in_general": "The harmonic frequencies at the zone centre of the primitive cell are calculated in the ground state's own method and magnetic order, for a metal or an insulator. They leave out the longitudinal shift, anharmonicity and the rest of the zone, so they can't show that a crystal is stable. Against 15 or more crystals' measurements, r²SCAN's and HSE06's highest frequency was typically 2 or 3% off, more if soft. Our DFT code gives the force constants, or VASP the forces on displaced atoms, from which our own scripts take them. The scripts impose the crystal's symmetry and the acoustic sum rule, and find the modes."}, "notes": ["Our DFT code calculated the vibrations at Γ by perturbation theory in HSEsol, for the relaxed crystal."], "structure": {"cell": {"a": 4.477, "c": 10.945}, "sites": [["Hg", "4e", 0, 0, 0.1164], ["Cl", "4e", 0, 0, 0.3362]], "relaxed_in": "HSEsol", "starting_structure": "a measured one from the Crystallography Open Database"}, "values": {"lowest_optical_vibration_at_Γ_in_cm⁻¹": 37, "highest_vibration_at_Γ_without_the_longitudinal_shift_in_cm⁻¹": 283}, "notes_on_the_results": {"notes": ["Optical vibrations at Γ in cm⁻¹, each with the element that has the largest share of its kinetic energy: 37 (×2, 97% Hg), 57 (×2, 85% Cl), 132 (×2, 97% Cl), 164 (72% Hg), 248 (85% Cl), 283 (72% Cl). In a polar crystal these are the transverse frequencies.", "Each element's frequency in cm⁻¹, if one of its atoms moved in every primitive cell, all in step, with the other atoms held, as a root mean square over sites and directions: Hg 96 and Cl 162. The root mean square of all the frequencies at Γ, with the three acoustic ones as zero, is 133 cm⁻¹."]}, "run_times": {"this_calculation": ["Our DFT code, HSEsol DFPT Γ-point phonons with their ground state (4 atoms, 75 k-points): 64 s on 16 vCPUs (Intel Xeon)."]}}